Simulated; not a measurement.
{"formula": "Pd3Ag4Au2", "space_group": "C2/m", "property": "orbital make-up of the electronic states", "method": {"name": "r²SCAN, with Löwdin's projections of the states", "program": "our DFT code", "known_error": "In our tests on 61 crystals, our DFT code and VASP agreed within 0.05 eV on a centre and 1 point on a share nine times in ten, but another choice of orbitals often changes a share by 10 to 60% of itself, and typically moves a centre by 0.1 eV, or by 0.3 for an early metal's d and 0.7 for a metal's p."}, "notes": ["Our DFT code projects the states on free atoms' orbitals, made orthogonal by Löwdin's method, and our own script averages over energy, so counts and shares are approximate.", "A shell's centre is the mean energy of the middle 80% of its filled states, over all its element's atoms, and its marks are the means around their 10% and 90% points. Its count includes its share of the bonds, so a formally empty shell has one too.", "Energies are from the Fermi level, and states are counted down to −12 eV. A shell may have gaps between its marks, so its centre is a mean and needn't be a level. Weight in a distant band can pull a mark far out, and the centre too.", "Densities of states are of both spins, and are converged to about 5%, except beside narrow peaks and in dips. Those at the Fermi level are averaged over about 0.1 eV, so beside a steep edge they take in its tail.", "These states are calculated without spin–orbit coupling, which would split Au 5d."], "caution": "Some of these results are doubtful; see the notes after them.", "structure": {"cell": {"a": 11.918, "b": 4.085, "c": 6.409, "beta": 108.23}, "sites": [["Pd", "2a", 0, 0, 0], ["Pd", "4i", 0.4423, 0, 0.6623], ["Ag", "4i", 0.1087, 0, 0.6681], ["Ag", "4i", 0.338, 0, 0.0018], ["Au", "4i", 0.2196, 0, 0.3295]], "relaxed_in": "r²SCAN", "starting_structure": "a calculated one from the Alexandria database"}, "values": {"filled_shells": {"Pd 4d": {"electrons_per_atom": 9.5, "centre_eV": -2.07, "lower_mark_eV": -4.6, "upper_mark_eV": -0.8}, "Ag 4d": {"electrons_per_atom": 9.9, "centre_eV": -4.45, "lower_mark_eV": -5.8, "upper_mark_eV": -2.6}, "Au 5d": {"electrons_per_atom": 9.8, "centre_eV": -4.16, "lower_mark_eV": -5.9, "upper_mark_eV": -2.0}}, "states_at_the_fermi_level_per_eV_per_atom": 0.24, "mean_states_per_eV_per_atom_in_ranges_from_the_fermi_level": {"−1.5 to 0 eV": 1.06, "−0.3 to 0 eV": 0.29, "0 to 0.3 eV": 0.24, "0 to 1.5 eV": 0.27}, "shares_at_the_fermi_level_percent": {"Pd 4d": 37, "Ag 4d": 7, "Au 5d": 7, "the rest": 49}, "states_at_the_fermi_level_per_eV_per_atom_of_its_element": {"Pd 4d": 0.27, "Ag 4d": 0.038, "Au 5d": 0.073}}, "ground_state": {"method": "r²SCAN", "program": "our DFT code", "energy_above_hull_meV_per_atom": 8, "magnetic_order": "none"}, "notes_on_the_results": {"notes": ["Within 1.5 eV of the Fermi level the density of states, per eV and atom and averaged over about 0.1 eV, is highest (1.69) at −1.40 eV. Within 1.5 eV of the Fermi level it is lowest (0.24) at +0.10 eV.", "The rest of the states lies in shells that aren't named, such as most elements' outer s, or in no orbital, as between the atoms. At the Fermi level it is so large that the named shells are a poor description. Most metals' empty p shells aren't projected on, so their neighbours' counts and shares take in part of that weight."]}, "run_times": {"this_property": ["Our DFT code, r²SCAN single point with density of states (9 atoms, 486 k-points, 3,179-point k-mesh for the density of states): 35 s on 16 vCPUs (AMD EPYC)."]}}